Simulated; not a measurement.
{"formula": "RbTaV2O8", "space_group": "Pnma", "property": "band gap", "method": {"name": "HSE06, without phonons or spin–orbit coupling, but for the values that name the coupling", "program": "dft"}, "notes": ["HSE06's band edges were sought on its k-mesh, at points where the ground state's bands lie at or near their edges, and where its own levels pointed to a narrower gap. So a place that symmetry doesn't fix is usually taken from those bands, and is only rough.", "The change that spin–orbit coupling makes to the gap is from HSE06 made self-consistent with it.", "Coordinates of k are in the reciprocal axes of the conventional cell."], "structure": {"cell": {"a": 14.904, "b": 5.595, "c": 9.088}, "sites": [["Rb", "4c", 0.1108, 0.25, 0.0562], ["Ta", "4c", 0.16, 0.25, 0.5033], ["V", "4c", 0.3362, 0.25, 0.2476], ["V", "4c", 0.4388, 0.25, 0.816], ["O", "4c", 0.0386, 0.25, 0.5866], ["O", "4c", 0.282, 0.25, 0.4193], ["O", "4c", 0.4427, 0.25, 0.2739], ["O", "4c", 0.4573, 0.25, 0.6405], ["O", "8d", 0.1241, 0.0035, 0.3601], ["O", "8d", 0.1957, 0.0014, 0.6469]], "relaxed_in": "r²SCAN", "starting_structure": "a calculated one from the Materials Project"}, "values": {"band_gap_eV": 4.32, "gap_type": "indirect, but nearly direct", "valence_top_at": "Γ", "conduction_bottom_at": "near k = (0.04, 0.25, 0.08)", "least_direct_gap_eV": 4.34, "least_direct_gap_at": "near k = (0.04, 0.25, 0.08)", "band_gap_with_spin_orbit_eV": 4.32, "least_direct_gap_with_spin_orbit_eV": 4.33}, "ground_state": {"method": "r²SCAN", "program": "dft", "energy_above_hull_meV_per_atom": 0, "band_gap_eV": 3.25, "band_gap_with_spin_orbit_eV": 3.24, "magnetic_order": "none"}, "notes_on_the_results": {"notes": ["At their nearest, the two edges' k-points lie 0.29 Å⁻¹ apart."], "on_the_method": {"known_error": "In our tests on 35 oxides of early transition metals to which it gave over 4 eV, HSE06's gap was always wider than the measured one, mostly an edge of absorption, by 1.0 eV on average."}}, "run_times": {"this_property": ["HSE06 single point with band energies (48 atoms, 8 k-points, bands at 6 k-points): 84 s on 32 vCPUs (Intel Xeon).", "HSE06 single point with band energies (48 atoms, 6 k-points, bands at 2 k-points): 89 s on 16 vCPUs (Intel Xeon).", "HSE06+SOC single point with band energies (48 atoms, 6 k-points, bands at 2 k-points): 4.8 min on 32 vCPUs (Intel Xeon).", "Together these used 3.7 vCPU-hours."]}}